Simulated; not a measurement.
{"formula": "SrCaLaBiO6", "space_group": "Pc", "property": "surface energy and band edges", "of": {"face": "(0 1 0)", "termination": "O, with O at 0.12 Å and SrO at 0.96 Å beneath it as cut"}, "method": {"name": "r²SCAN on a slab, with HSE06 for the band edges that are marked so", "program": "dft", "known_error": "In our tests on ten faces, ionisation energies were on average 0.4 eV off in HSE06 and 0.8 in r²SCAN, and up to 1.1 and 1.7 too low (MgO), and seven faces' affinities 0.3 and 0.4 eV off on average, and up to 0.9 and 1.2; the surface energy is untested."}, "notes": ["The band edges are the crystal's own, and leave out the face's states in the gap.", "The cut breaks 12.2 Sr–O (2.60 to 2.85 Å), 4.1 Bi–O (2.12 Å) and 4.1 Ca–O (2.29 Å) bonds per nm², for the two new faces together.", "The slab is bare and stoichiometric. A learned potential (PET-OMat) chose its cut and starting positions, from which r²SCAN relaxed it, with its middle held. A reconstruction may have been missed.", "The remaining notes are on the crystal's structure and ground state.", "The gap in r²SCAN is typically 20 to 30% too narrow, by our tests."], "structure": {"cell": {"a": 5.848, "b": 6.068, "c": 10.244, "beta": 124.91}, "sites": [["Sr", "2a", 0, 0.2026, 0], ["Ca", "2a", 0.2636, 0.2455, 0.7499], ["La", "2a", 0.5267, 0.3075, 0.497], ["Bi", "2a", 0.7635, 0.2472, 0.2504], ["O", "2a", 0.1213, 0.2057, 0.4868], ["O", "2a", 0.4259, 0.301, 0.013], ["O", "2a", 0.5271, 0.0657, 0.3085], ["O", "2a", 0.632, 0.474, 0.8147], ["O", "2a", 0.8737, 0.0463, 0.6877], ["O", "2a", 0.9993, 0.4439, 0.201]], "relaxed_in": "r²SCAN", "starting_structure": "a calculated one from the Materials Project", "slab": {"atoms": 60, "thickness_A": 18.2, "surface_cell": {"a": 5.85, "b": 8.4, "gamma": 89.9}}}, "values": {"surface_energy_J_per_m2": 1.07, "ionisation_energy_eV": 6.24, "electron_affinity_eV": 3.32, "ionisation_energy_hse06_eV": 6.97, "electron_affinity_hse06_eV": 3.04, "gap_at_face_eV": 1.74, "filled_surface_states_above_valence_top_eV": 0.49, "empty_surface_states_below_conduction_bottom_eV": 0.7, "tensile_surface_stress_averaged_over_directions_N_per_m": 0.4, "outer_atoms_move_out_from_slab_middle_A": {"O": -0.41}}, "ground_state": {"method": "r²SCAN", "program": "dft", "energy_above_hull_meV_per_atom": 0, "magnetic_order": "none"}, "notes_on_the_results": {"notes": ["The values leave out spin–orbit coupling, which takes the crystal's gap from 2.92 to 2.95 eV, and can move both band edges.", "Another cut of this face gives 1.15 J/m²."]}, "run_times": {"this_property": ["The learned potential PET-OMat, first guess at the structure, which DFT may not use (20 atoms): 9 s on 4 vCPUs (Intel Xeon).", "The learned potential PET-OMat, screening and relaxations of candidate slabs, 4 runs (at most 128 atoms): from 1.9 min (1 face) to 13 min (14 faces) on 16 vCPUs (AMD EPYC), summing to 21 min.", "r²SCAN relaxation in a fixed cell, 9 runs (cell with vacuum): from 18 s (40 atoms, 6 k-points, 6 steps) to 9.5 min (120 atoms, 24 k-points, 9 steps) on 16 vCPUs, summing to 22 min.", "r²SCAN single point, 19 runs: from 13 s (40 atoms, 24 k-points) to 35 min (120 atoms, 45 k-points, cell with vacuum) on 16 vCPUs, summing to 70 min.", "r²SCAN single point, 6 runs: from 22 s (20 atoms, 48 k-points) to 61 s (40 atoms, 6 k-points, cell with vacuum) on 4 vCPUs (AMD EPYC), summing to 3.4 min.", "r²SCAN single point with band energies, 4 runs (cell with vacuum): from 59 s (60 atoms, 12 k-points, bands at 29 k-points) to 9.3 min (120 atoms, 45 k-points, bands at 17 k-points) on 16 vCPUs, summing to 13 min.", "r²SCAN single point with band energies, 2 runs (20 atoms, bands at 1 k-point): 17 s (24 k-points) and 20 s (36 k-points) on 4 vCPUs (AMD EPYC).", "HSE06 single point with band energies (20 atoms, 36 k-points, bands at 6 k-points): 40 s on 16 vCPUs (AMD EPYC 9R45).", "HSE06 single point, 4 runs (cell with vacuum): from 39 s (40 atoms, 4 k-points) to 8.3 min (80 atoms, 8 k-points) on 16 vCPUs (AMD EPYC), summing to 11 min.", "Together these used 37 vCPU-hours.", "These runs were for 5 cuts of its faces together."]}}